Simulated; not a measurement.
{"formula": "CH4O2N2", "space_group": "P2_12_12_1", "property": "spin–orbit splittings at the band edges", "method": {"name": "r²SCAN with spin–orbit coupling", "program": "dft", "known_error": "In our tests on 11 semiconductors with no atom heavier than tellurium, r²SCAN's split-off energies were typically 5% under the measured ones (in Carrier and Wei, arXiv:cond-mat/0403409), while its gaps are usually too narrow, and its spin splittings have had only one test against measurement (Sakano et al., arXiv:1205.3005)."}, "notes": ["The bands, and so the gap, were made self-consistent with spin–orbit coupling, with no atom moved.", "Coordinates of k are in the reciprocal axes of the conventional cell.", "The remaining notes are on the crystal's structure and ground state.", "In a crystal of molecules, the gap in r²SCAN+rVV10 was typically 35 to 45% narrower than by G₀W₀ in our tests."], "structure": {"cell": {"a": 4.578, "b": 7.284, "c": 8.561}, "sites": [["C", "4a", 0.1151, 0.0161, 0.4952], ["H", "4a", 0.0609, 0.2228, 0.8531], ["H", "4a", 0.1559, 0.8491, 0.7718], ["H", "4a", 0.2133, 0.3446, 0.7037], ["H", "4a", 0.2981, 0.5128, 0.9147], ["O", "4a", 0.0431, 0.1249, 0.3869], ["O", "4a", 0.1493, 0.072, 0.0048], ["N", "4a", 0.0456, 0.3418, 0.7864], ["N", "4a", 0.0839, 0.5005, 0.882]], "relaxed_in": "r²SCAN+rVV10", "starting_structure": "a measured one from the Crystallography Open Database"}, "values": {"r²SCAN_gap_without_the_coupling_eV": 6.01, "r²SCAN_gap_with_the_coupling_eV": 6.01, "valence_top_at": "zone-boundary point k = (0.5, 0, 0)", "conduction_bottom_at": "near k = (0.42, 0, 0)", "valence_spin_splitting_meV": 0, "conduction_spin_splitting_meV": 0}, "ground_state": {"method": "r²SCAN+rVV10", "program": "dft", "energy_above_hull_meV_per_atom": 133, "magnetic_order": "none"}, "notes_on_the_results": {"notes": ["Without the coupling, neither edge is a threefold level that lies clear of the other bands, so no split-off energy is given.", "Spins at the valence edge: the band's two branches lie within 1 meV of each other. At the zone-boundary point k = (0.5, 0, 0) the level is fourfold, or nearly, so no one linear coefficient describes it. In the directions that were tried, a step of 0.004 Å⁻¹ parts the two levels nearest the gap as an α of up to 0.05 eV Å would, which doesn't count.", "Spins at the conduction edge: the band's two branches lie within 1 meV of each other. The edge lies 0.114 Å⁻¹ from the zone-boundary point k = (0.5, 0, 0), where time reversal makes them meet, and 29 meV lower than the band there. That is more than the splitting, so the edge has been moved by something else, and no linear coefficient describes it."]}, "run_times": {"this_property": ["r²SCAN single point (36 atoms, 32 k-points): 8 s on 4 vCPUs (AMD EPYC).", "r²SCAN single point (36 atoms, 144 k-points): 8 s on 16 vCPUs (Intel Xeon).", "r²SCAN single point with band energies, 3 runs (36 atoms, 32 k-points): from 6 s (bands at 31 k-points) to 10 s (bands at 69 k-points) on 16 vCPUs (AMD EPYC), summing to 22 s.", "r²SCAN+SOC single point with band energies (36 atoms, 32 k-points, with a search for the band edges over many further k-points): 37 s on 16 vCPUs (AMD EPYC).", "Together these used 18 vCPU-minutes."]}}